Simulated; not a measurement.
{"formula": "Y3VO6", "space_group": "R-3", "property": "lattice thermal conductivity", "of": {"temperature_K": 300}, "method": {"name": "the phonons' Boltzmann equation with three-phonon, four-phonon and isotope scattering but none by spins, and wave-like tunnelling between branches, on forces from r²SCAN+U", "program": "The DFT code, phono3py 4.13 and FourPhonon 1.3, with our own scripts for the force constants", "known_error": "In our test of r²SCAN near 300 K on 44 crystals that are bonded in three dimensions, it lay typically 13% above single crystals' measured values and 50% above polycrystals', and one in ten was off by a factor of 2. None of those was a metal or a magnet, or held hydrogen."}, "notes": ["The crystal is taken as perfectly ordered, and any mixing of its elements on one kind of site, as in a solid solution, would usually lower the conductivity, and greatly if their masses differ widely.", "The conductivity is a mean over directions, for the perfect lattice as it is at 0 K, whether or not that survives to this temperature.", "The force constants were fitted to the forces in 70 randomly displaced supercells, with Born charges found by perturbation theory with PBEsol+U, on the crystal as relaxed in that, with a U of 2.4 eV on V.", "The forces are those of the ferromagnetic state that was calculated, at 0 K. Heat that the spins carry is left out, and so is their scattering of phonons. That scattering would lower the lattice's part, above all where the spins are disordered. In our test at 300 K, MnF₂, MnO and MnTe, and NiO and Fe₂O₃ with a U, came out at 0.7 to 1.4 times their measured conductivities, but Cr₂O₃ at 3.4 times.", "The strongest bonds set the cubic forces' share, which says little of a loosely held atom.", "The carriers' medians are weighted by the heat that each mode carries, and that of the free path needn't be the product of the other two. These medians follow whichever modes still carry the heat, so more scattering can raise them.", "Branches are counted from the lowest at each wavevector.", "The phonons' mesh has 375 wavevectors, and a listed mode's share of the heat is that of all its equivalent wavevectors together. The modes nearest Γ also stand for the longer waves that the mesh misses, so their shares, and those of the lowest frequencies, depend on the mesh.", "Tunnelling between branches is in the conductivity, and is left out of the shares of the heat and of the medians.", "The grains' walls are taken to scatter every phonon. The values by axis within one grain have the bulk crystal's tunnelling.", "An element's sites are numbered in the order in which the structure lists them.", "The heat capacity and the diffusivity too are the vibrations' alone.", "Wavevectors q are in the reciprocal axes of the conventional cell.", "The remaining notes are on the crystal's structure and ground state.", "In our tests on oxides, the gap in r²SCAN with a U missed measured ones by 0.5 eV on average, and was about as often too wide as too narrow.", "r²SCAN+U can choose the wrong magnetic order, or give one to a crystal that really has none."], "caution": "The crystal's structure or ground state is in some doubt; see the notes after the results.", "values": {"conductivity_W_per_m_K": 4.5, "conductivity_by_axis_W_per_m_K": {"a": 4.6, "b": 4.6, "c": 4.3}, "isotopically_pure_conductivity_W_per_m_K": 4.5, "conductivity_in_100_nm_grains_W_per_m_K": 3.5, "conductivity_by_axis_within_one_100_nm_grain_W_per_m_K": {"a": 3.6, "b": 3.6, "c": 3.2}, "frequency_below_which_heat_is_carried_in_100_nm_grains_cm-1": {"50%": 86, "90%": 211}, "percent_of_heat_by_the_lowest_three_branches_in_100_nm_grains": 62, "lattice_thermal_diffusivity_mm2_per_s": 1.8, "isochoric_heat_capacity_MJ_per_m3_K": 2.44, "heat_carriers": {"median_free_path_nm": 24, "median_speed_km_per_s": 3.2, "median_lifetime_ps": 6.7, "percent_of_heat_capacity_that_carries_half_the_heat": 0.82}, "frequency_below_which_heat_is_carried_cm-1": {"50%": 71, "90%": 191}, "percent_of_heat_by_frequency_cm-1": {"0 to 50": 23, "50 to 100": 45, "100 to 150": 14, "150 to 200": 8, "200 to 250": 3, "250 to 300": 2, "over 300": 4}, "percent_of_heat_by_branch": {"1": 22, "2": 23, "3": 26, "4": 3, "5": 2, "6": 2, "7 to 60": 21}, "modes_that_carry_the_most_heat": [{"branch": 3, "at": "q = (1/5, 0, 0)", "equivalent_wavevectors": 6, "frequency_cm-1": 58, "speed_km_per_s": 7.0, "lifetime_ps": 9.8, "percent_of_heat": 5.8}, {"branch": 3, "at": "q = (0, 1/5, 1/5)", "equivalent_wavevectors": 6, "frequency_cm-1": 71, "speed_km_per_s": 6.8, "lifetime_ps": 12, "percent_of_heat": 5.7}, {"branch": 3, "at": "q = (0, 0, 1/5)", "equivalent_wavevectors": 2, "frequency_cm-1": 38, "speed_km_per_s": 6.1, "lifetime_ps": 36, "percent_of_heat": 4.1}, {"branch": 1, "at": "q = (1/5, 0, 0)", "equivalent_wavevectors": 6, "frequency_cm-1": 26, "speed_km_per_s": 3.2, "lifetime_ps": 28, "percent_of_heat": 3.5}, {"branch": 3, "at": "q = (1/5, 0, 1/5)", "equivalent_wavevectors": 6, "frequency_cm-1": 69, "speed_km_per_s": 6.5, "lifetime_ps": 6.8, "percent_of_heat": 2.9}, {"branch": 2, "at": "q = (1/5, 0, 0)", "equivalent_wavevectors": 6, "frequency_cm-1": 32, "speed_km_per_s": 3.9, "lifetime_ps": 14, "percent_of_heat": 2.6}, {"branch": 2, "at": "q = (1/5, 0, 1/5)", "equivalent_wavevectors": 6, "frequency_cm-1": 40, "speed_km_per_s": 4.0, "lifetime_ps": 16, "percent_of_heat": 2.4}, {"branch": 2, "at": "q = (1/5, 0, 2/5)", "equivalent_wavevectors": 6, "frequency_cm-1": 56, "speed_km_per_s": 3.6, "lifetime_ps": 20, "percent_of_heat": 2.0}], "heat_capacity_weighted_anharmonic_linewidth_percent_of_frequency": 2.8, "cubic_forces_at_classical_thermal_displacements_percent_of_harmonic": 14, "four_phonon_percent_of_heat_carrying_phonons_scattering": 3, "tunnelling_percent_of_conductivity": 14}, "structure": {"cell": {"a": 9.382, "c": 10.703}, "sites": [["Y", "18f", 0.0426, 0.2679, 0.2019], ["V", "3a", 0, 0, 0], ["V", "3b", 0, 0, 0.5], ["O", "18f", 0.0278, 0.1847, 0.8849], ["O", "18f", 0.028, 0.2038, 0.4027]], "relaxed_in": "r²SCAN+U (U = 1 eV on V)", "starting_structure": "a calculated one from the Alexandria database"}, "ground_state": {"method": "r²SCAN+U", "program": "dft", "energy_above_hull_meV_per_atom": 22, "magnetic_order": "ferromagnetic", "kind_of_order_is_decided_in_this_method": false}, "notes_on_the_results": {"notes": ["The conductivity would be 3% higher without four-phonon scattering, and unchanged in the relaxation-time approximation.", "Our own correction for the longest sound waves, which phono3py's mesh samples poorly, gives 12% of the conductivity.", "Tunnelling isn't calculated again for the mean values without four-phonon scattering, with one isotope of each element and in grains, but is held at 0.62 W/(m K).", "By the fitted force constants, the lowest optical mode at Γ is 110 cm⁻¹, with 76% of its kinetic energy on Y and 17% on O (11% on O1); and the lowest mode of the waves that double the cell, at q = (1/2, 0, 1/2), is 75 cm⁻¹, with 71% of its kinetic energy on Y and 19% on O (14% on O2).", "A separate calculation of its harmonic spectrum, by frozen waves, found no imaginary mode at its own wavevectors.", "The remaining notes are on the crystal's structure and ground state.", "The magnetic order is undecided, since the lowest states are too close to rank with confidence."]}, "run_times": {"this_property": ["Drawing of randomly displaced supercells: 3 s on 4 vCPUs (Intel Xeon).", "r²SCAN+U single point, 74 runs (spin-polarised): from 50 s (60 atoms, 2×2×2 k-mesh) to 7.7 min (100 atoms, 2×2×2 k-mesh) on 16 vCPUs (AMD EPYC), summing to 2.9 h.", "PBEsol+U single point, 4 runs (20 atoms, spin-polarised): from 8 s (3×3×3 k-mesh, light settings) to 16 s (54 k-points) on 4 vCPUs (AMD EPYC), summing to 48 s.", "PBEsol+U single point (20 atoms, 160 k-points, spin-polarised): 11 s on 16 vCPUs (AMD EPYC).", "PBEsol+U search for the lowest filling of the orbitals, 2 runs (20 atoms, 3×3×3 k-mesh, spin-polarised, light settings): 8 s to 1.9 min each on 4 vCPUs (AMD EPYC).", "PBEsol+U relaxation (20 atoms, 54 k-points, spin-polarised, 5 steps): 16 s on 16 vCPUs (AMD EPYC).", "PBEsol+U single point with band energies, 2 runs (20 atoms, 160 k-points, spin-polarised): 18 s (bands at 56 k-points) and 20 s (bands at 60 k-points) on 16 vCPUs (AMD EPYC).", "PBEsol+U DFPT permittivity and Born charges with their ground state (20 atoms, 54 k-points, spin-polarised): 2.2 min on 16 vCPUs (AMD EPYC).", "phono3py and FourPhonon, phonon Boltzmann transport with three-phonon scattering and randomly sampled four-phonon processes, after a fit of force constants to given forces (20 atoms, 375 three-phonon q-points): 4.6 min on 16 vCPUs (AMD EPYC).", "Together these used 48 vCPU-hours."]}}